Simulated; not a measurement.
{"formula": "CsLiNpO3", "space_group": "Cmcm", "property": "relaxed structure and formation energy", "method": {"name": "r²SCAN+U (U = 1 eV on Np)", "program": "dft", "known_error": "On 18 oxides and halides of Np and Pu in our tests, each left out of the fit of its elements' energies, it missed measured formation enthalpies by 0.04 eV per atom on average, but, partly against estimated enthalpies, it put some halides 0.05 to 0.27 too low."}, "notes": ["A learned potential took the relaxation's first steps, and DFT finished it. No distortion of lower symmetry was looked for, except any that an order of spins or orbitals brings, so the crystal may be unstable against one.", "The values with spin–orbit coupling rest on a further run, with no atom moved and the spins started along c. All the others leave it out.", "The hull is built from a list of measured and predicted phases of these elements, in the same method. Most of those were relaxed by a learned potential and then loosely by DFT, which in a few left the potential's cell as it was.", "The energies of the metals with a U, and of O₂, F₂ and Cl₂, each have a shift that is fitted to measured formation enthalpies.", "A label such as O1 counts that element's sites, in the structure's order.", "The formation energy is relative to bcc Cs, bcc Li, Np's fitted energy and O₂'s fitted energy.", "Our list of phases has no other structure of this formula, so none was compared.", "The moments on neptunium are the spins alone, without the orbital moment, which opposes the spin and is usually as large or larger. The real moments on neptunium, and their order, may be quite different, or they may vanish.", "Neptunium has no stable isotope, so this crystal is radioactive.", "The formation energy isn't corrected for spin–orbit coupling.", "In our tests on NpO₂ and PuO₂, the gap in r²SCAN+U was 0.9 to 1.4 eV too narrow (against the measured gaps in McCleskey et al., J. Appl. Phys. 113, 013515, 2013).", "r²SCAN+U can choose the wrong magnetic order, or give one to a crystal that really has none."], "caution": "Some of these results are doubtful; see the notes after them.", "values": {"formation_energy_eV_per_atom": -2.72, "energy_above_hull_meV_per_atom": 0, "band_gap_eV": 1.89, "gap_is_direct": true, "least_direct_gap_eV": 1.89, "density_g_per_cm3": 6.71, "volume_Å3_per_atom": 17.54, "magnetic_order": "antiferromagnetic", "kind_of_order_is_decided_in_this_method": true, "net_moment_μB_per_formula_unit": 0.0, "band_gap_with_spin_orbit_eV": 1.84, "dimensions_of_bonding": 3, "is_polar": false, "nearest_neighbours_Å": {"Li–O": 1.92, "Np–O": 2.27, "Cs–O": 3.22}, "neighbours": {"Cs": "8 O (2 at 3.22, 2 at 3.23 and 4 at 3.33 Å) [1 more O at 3.87 Å]", "Li": "4 O (2 at 1.92 and 2 at 2.04 Å) [LiO₄, with angles of 100, 123 and 136°]", "Np": "6 O at 2.27 Å [NpO₆ octahedron, angles 76 to 104°]", "O1": "2 Li at 2.04 Å (123° apart), 2 Np at 2.27 Å and 2 Cs at 3.23 Å", "O2": "1 Li at 1.92 Å, 2 Np at 2.27 Å and 3 Cs (1 at 3.22 and 2 at 3.33 Å)"}, "shortest_distances_of_other_pairs_Å": {"Li–Np": 2.93, "Cs–Li": 3.4, "Cs–Cs": 3.58, "Li–Li": 3.58, "Np–Np": 3.58}, "lowest_mixture_of_other_formulas": [{"formula": "Cs2NpO3", "space_group": "Cmc2_1", "share_of_atoms": 0.5, "formation_energy_eV_per_atom": -2.507, "structure_is_from": "the Materials Project"}, {"formula": "Li2O", "space_group": "Fm-3m", "share_of_atoms": 0.25, "formation_energy_eV_per_atom": -2.031, "structure_is_from": "the Materials Project"}, {"formula": "NpO2", "space_group": "Fm-3m", "share_of_atoms": 0.25, "formation_energy_eV_per_atom": -3.662, "structure_is_from": "the Materials Project"}], "energy_above_that_mixture_meV_per_atom": -42}, "structure": {"cell": {"a": 3.576, "b": 13.108, "c": 8.978}, "sites": [["Cs", "4c", 0, 0.2667, 0.25], ["Li", "4c", 0, 0.5461, 0.25], ["Np", "4a", 0, 0, 0], ["O", "4c", 0, 0.9717, 0.25], ["O", "8f", 0, 0.3995, 0.5519]], "relaxed_in": "r²SCAN+U (U = 1 eV on Np)", "before_relaxation": {"source": "a calculated one from the Alexandria database", "space_group": "Cmcm", "cell": {"a": 3.573, "b": 13.276, "c": 8.952}, "sites": [["Cs", "4c", 0, 0.2685, 0.25], ["Li", "4c", 0, 0.5451, 0.25], ["Np", "4a", 0, 0, 0], ["O", "4c", 0, 0.9725, 0.25], ["O", "8f", 0, 0.4011, 0.548]]}}, "notes_on_the_results": {"notes": ["Through its 4 O, Li shares edges with 4 Np, and corners with 2 Li (Li–O–Li 123°). Through its 6 O, Np shares edges with 4 Li and 2 Np, and corners with 2 Np (Np–O–Np 161°). That count leaves out Cs.", "The relaxed crystal is itself among the listed phases, one from Alexandria.", "Occupations of the f shells' natural orbitals, out of 1 for each spin, with U = 1 eV on Np: Np, majority 1.00, 0.99 × 2, 0.17, 0.13, 0.12, 0.01 and minority 0.13, 0.09 × 2, 0.04, 0.03 × 2, 0.00. These 5f orbitals are found without spin–orbit coupling, which would mix them, so the real states are combinations of them.", "The electrons with a U may settle in several states, and this is the lowest that a search found in this cell.", "The band gap is direct, at the zone-boundary point k = (0.5, 0.5, 0). The valence bands are as high at the zone-boundary point k = (0.5, 0.5, 0.5), to within 0.01 eV. Here k is in the reciprocal axes of the conventional cell."]}, "run_times": {"relaxation_and_ground_state": ["The learned potential PET-OMat, first guess at the structure, which DFT may not use (12 atoms): 7 s on 4 vCPUs (AMD EPYC).", "r²SCAN+U single point, 15 runs: from 29 s (12 atoms, 48 k-points, light settings) to 2.1 min (24 atoms, 24 k-points, spin-polarised, light settings) on 4 vCPUs (Intel Xeon), summing to 17 min.", "r²SCAN+U single point, 2 runs (12 atoms, 270 k-points, spin-polarised): 54 to 74 s each on 16 vCPUs (Intel Xeon).", "r²SCAN+U search for the lowest filling of the orbitals, 2 runs (12 atoms, 20 k-points, spin-polarised, light settings): 37 s to 4.2 min each on 4 vCPUs (Intel Xeon).", "r²SCAN+U relaxation (12 atoms, 40 k-points, spin-polarised, 9 steps): 5.0 min on 4 vCPUs (Intel Xeon).", "r²SCAN+U single point with band energies, 2 runs (12 atoms, 270 k-points, spin-polarised): 39 s (bands at 38 k-points) and 75 s (bands at 107 k-points) on 16 vCPUs (Intel Xeon).", "r²SCAN+U single point with band energies (12 atoms, 48 k-points, bands at 12 k-points, spin-polarised): 1.7 min on 4 vCPUs (Intel Xeon).", "r²SCAN+U+SOC single point with band energies (12 atoms, 48 k-points, bands at 12 k-points): 2.1 min on 16 vCPUs (Intel Xeon).", "Together these used 3.5 vCPU-hours."]}}